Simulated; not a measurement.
{"formula": "LaHfAuAs3", "space_group": "P2_1/m", "property": "electric field gradients and quadrupole couplings", "method": {"name": "r²SCAN", "program": "dft", "known_error": "These runs use's own PAW data, which differ from the ground state's."}, "notes": ["The gradients are for atoms at rest. Vzz is the tensor's principal value of largest size. A coupling is the size of eQVzz/h, for the isotope's tabulated quadrupole moment Q (Stone, IAEA, INDC(NDS)-0833, 2021). A site's number counts its element's sites in the structure's order.", "Spin–orbit coupling is left out, which can move the gradients at and beside Hf and Au. In our tests it moved some heavy elements' by next to nothing, and Bi's in Bi₂Se₃ by over half."], "caution": "Some of these results are doubtful; see the notes after them.", "structure": {"cell": {"a": 7.86, "b": 3.992, "c": 9.156, "beta": 105.99}, "sites": [["La", "2e", 0.2132, 0.25, 0.2458], ["Hf", "2e", 0.6808, 0.25, 0.1626], ["Au", "2e", 0.1185, 0.25, 0.5783], ["As", "2e", 0.0926, 0.25, 0.8621], ["As", "2e", 0.5597, 0.25, 0.8555], ["As", "2e", 0.6958, 0.25, 0.4648]], "relaxed_in": "r²SCAN", "starting_structure": "a calculated one from the Alexandria database"}, "values": {"sites": {"La": {"Vzz_1e21_V_per_m2": 7.97, "asymmetry": 0.73, "isotope": "139La", "quadrupole_coupling_size_MHz": 39.7, "highest_NQR_line_MHz": 8.02}, "Hf": {"Vzz_1e21_V_per_m2": -7.72, "asymmetry": 0.74, "isotope": "177Hf", "quadrupole_coupling_size_MHz": 629, "highest_NQR_line_MHz": 127}, "Au": {"Vzz_1e21_V_per_m2": 14.3, "asymmetry": 0.0, "Vzz_axis": "at 60° to its shortest bond (to As)", "isotope": "197Au", "quadrupole_coupling_size_MHz": 189, "highest_NQR_line_MHz": 94.4}, "As1": {"Vzz_1e21_V_per_m2": 14.4, "asymmetry": 0.11, "isotope": "75As", "quadrupole_coupling_size_MHz": 108, "highest_NQR_line_MHz": 54.3}, "As2": {"Vzz_1e21_V_per_m2": 3.96, "asymmetry": 0.24, "isotope": "75As", "quadrupole_coupling_size_MHz": 29.8, "highest_NQR_line_MHz": 15.0}, "As3": {"Vzz_1e21_V_per_m2": -21.2, "asymmetry": 0.12, "isotope": "75As", "quadrupole_coupling_size_MHz": 159, "highest_NQR_line_MHz": 79.9}}}, "ground_state": {"method": "r²SCAN", "program": "dft", "energy_above_hull_meV_per_atom": 40, "magnetic_order": "none"}, "notes_on_the_results": {"notes": ["By Löwdin's projections in the DFT code, Au's d orbitals hold 9.58 electrons, and dxy + dx²−y² − (dxz + dyz)/2 − dz² is −0.04, with z along the axis of Vzz. These counts move charge from anions to cations, so they compare only between sites with like neighbours, and to about 0.03 electron. A positive imbalance makes Vzz more positive, but uneven p orbitals, which aren't counted, often outweigh it.", "The gradient at Au is less sure than the known error says. Those of linear gold(I) were 11 to 38% too small, and those of square-planar gold(III) up to 1.9 mm/s off, most of all where the measured one is near zero.", "At La, Hf, As1, As2 and As3, a coarser mesh of k-points may change the gradient by up to a quarter, or by 0.04 × 10²¹ V/m² where it is small."]}, "run_times": {"this_property": ["r²SCAN single point with electric field gradients (12 atoms, 672 k-points): 43 s on 16 vCPUs (Intel Xeon).", "r²SCAN single point with electric field gradients on a coarser k-mesh as a check (12 atoms, 320 k-points): 2.4 min on 4 vCPUs (Intel Xeon).", "r²SCAN single point (12 atoms, 320 k-points): 23 s on 16 vCPUs (AMD EPYC).", "Together these used 27 vCPU-minutes."]}}